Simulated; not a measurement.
{"pair": "Pd–Ir", "atomic_numbers": [46, 77], "series": ["Short-range repulsion between Pd and another atom", "Short-range repulsion between Ir and another atom"], "about": "The energy of two neutral atoms as they're pushed together, over that of the separate atoms in the same method. It sets how an ion scatters and slows in plasma etching, sputtering and implantation. Each value is that of the lowest electronic state found with the nuclei at rest. A real collision can be too fast to stay in that state, and can eject electrons, and in a solid the neighbours change the last few eV.", "method": "All-electron calculations in PySCF, spin-unrestricted, with scalar relativity (spin-free X2C), Gaussian nuclei, density fitting and no spin–orbit coupling. The basis is Dyall's uncontracted all-electron triple-zeta one, to which we added even-tempered diffuse functions, and d and f functions in its gaps. It has no counterpoise correction. Of the functionals, r²SCAN is the main one, and only ωB97M-V has a term for dispersion.", "search": "At each distance r²SCAN searched the spins and the numbers of filled σ, π, δ and φ orbitals, in the like double-zeta basis, with real orbitals and the symmetry C2v. It moved one electron at a time, tried the neighbouring distances' configurations and orbitals, and tried opposite spins on the two atoms. The other methods ranked up to twelve of its configurations within 2 eV of its lowest, in that basis. Its own lowest few and each of theirs were then run in the triple-zeta basis, where each method gives its lowest. They all start from r²SCAN's orbitals, so they can miss a state that it puts higher or lacks, as where Hartree–Fock would part the two spins further, or slide into another of the same symmetry. No solution's stability was tested, so one may be a saddle point, and too high. For each free atom, up to eight within 2 eV were run in every method. A d-block atom was also run from every high-spin filling of its s and d orbitals, and of their hybrids. Under about 100 eV, Hartree–Fock then made a like search of its own for the pair, and gives the lower of its two results. MP2 and CCSD(T) weren't run on that search's states.", "correlated_methods": "CCSD(T) is unrestricted MP2 in the triple-zeta basis, plus the difference between CCSD(T) and MP2 in the double-zeta one, without its highest empty orbitals. For the pair it's the lowest over the configurations that are lowest in r²SCAN, ωB97M-V or MP2. A run with an amplitude over 0.6 has broken down, and isn't counted, for the pair or for an atom. CCSD(T) also needs the same Hartree–Fock determinant in both bases. So under 100 eV it isn't given where a jump in the difference between their MP2 correlation energies suggests otherwise, as at about 0.2% of points. MP2 and CCSD(T) correlate the outer 19 of the 123 electrons, and are given only at distances where a gap still lies between those and the rest. In MP2 tests of four heavy pairs that freeze shallow shells, that raised the repulsion by up to 4% at 20 to 110 eV, and by up to 16% at a few eV.", "formulas": "ZBL, Kr–C and Molière aren't calculations of this pair. They're the general screened Coulomb formulas that simulators of sputtering and implantation use, with the last two on Firsov's screening length, as in SDTrimSP's manual (Mutzke et al., report IPP 2019-02).", "numerical_checks": "A sample of 89 pairs was searched again, about twice as widely. Atoms with open d shells are the hardest to search, and there is one such atom in 39 of those pairs, and two in 14. Of the sample's 1845 distances, the second search was over 0.05 eV lower at 5 (at worst by 0.08 eV, for Mg–La at 2.2 Å, or 4% of its energy of 2.11 eV), and the first at 4 (at worst by 0.12 eV, for Br–Zr at 2 Å, or 7.1% of its energy of -1.67 eV). At 24 test geometries of 12 pairs, a much finer grid, exact integrals on the same density, and dropping fewer nearly dependent functions each moved r²SCAN's repulsion by at most 0.004 eV, and at most 0.7%.", "lab_check": "This sort of pair hasn't been checked against measurements, which we have only for pairs of noble gases. Pairs of noble gases missed our check against 26 curves of 14 pairs, which were fitted to the scattering of fast beams between 1954 and 1974, and mostly come from one review (Leonas, Sov. Phys. Usp. 15, 266 (1973)). At the middles of those curves, from 0.4 to 78 eV, r²SCAN's closest approach is off by a mean 5.4% (the mark was 5%, the signed mean is +3.7% and the worst 13%), CCSD(T)'s by 5.4% and the ZBL formula's by 9.7%. In its changes between pairs, of a mean 0.61 Å, r²SCAN is off by 21% (the mark was a third), with the right sign in 219 of the 222 over 0.1 Å.", "doubts": ["All the methods lack spin–orbit coupling, which is strong in Ir. In rough tests of six pairs with W, Pt, Pb or Bi (smeared r²SCAN without spin, in the double-zeta basis), it raised the repulsion by 8 to 48% at 2 to 5 eV, and moved it by up to 5% near 35 eV, and by at most 0.6% over 200 eV. So the last few eV are probably too low, and the free atom's spin needn't be the real one's."], "free_atoms_in_r²SCAN": {"Pd": {"spin": 0, "highest_filled_level_eV": -4.03, "spin_in_other_methods": {"Hartree–Fock": 2}}, "Ir": {"spin": 3, "highest_filled_level_eV": -5.71}}, "energies_eV": [{"distance_Å": 0.4, "r²SCAN": 7933.1, "LDA": 7912.3, "PBE0": 7928.1, "ωB97M-V": 7933.2, "Hartree–Fock": 7942.0, "MP2": 7940.4, "CCSD(T)": 7940.6, "ZBL": 8658.6, "Kr–C": 7588.9, "Molière": 9162.7}, {"distance_Å": 0.45, "r²SCAN": 5492.8, "LDA": 5477.1, "PBE0": 5489.3, "ωB97M-V": 5493.2, "Hartree–Fock": 5497.9, "ZBL": 6105.5, "Kr–C": 5286.2, "Molière": 6632.6}, {"distance_Å": 0.5, "r²SCAN": 3903.7, "LDA": 3890.7, "PBE0": 3901.0, "ωB97M-V": 3904.2, "Hartree–Fock": 3908.0, "ZBL": 4404.2, "Kr–C": 3765.8, "Molière": 4873.9}, {"distance_Å": 0.6, "r²SCAN": 2125.1, "LDA": 2115.8, "PBE0": 2123.8, "ωB97M-V": 2126.3, "Hartree–Fock": 2129.5, "ZBL": 2415.7, "Kr–C": 2015.2, "Molière": 2717.6}, {"distance_Å": 0.7, "r²SCAN": 1217.6, "LDA": 1210.3, "PBE0": 1216.8, "ωB97M-V": 1218.8, "Hartree–Fock": 1222.2, "ZBL": 1396.9, "Kr–C": 1137.3, "Molière": 1561.6}, {"distance_Å": 0.8, "r²SCAN": 707.2, "LDA": 701.8, "PBE0": 706.7, "ωB97M-V": 708.4, "Hartree–Fock": 710.7, "ZBL": 840.4, "Kr–C": 666.4, "Molière": 916.6}, {"distance_Å": 0.9, "r²SCAN": 418.2, "LDA": 414.2, "PBE0": 418.0, "ωB97M-V": 419.4, "Hartree–Fock": 420.8, "ZBL": 521.8, "Kr–C": 401.3, "Molière": 546.6}, {"distance_Å": 1.0, "r²SCAN": 252.7, "LDA": 249.5, "PBE0": 252.7, "ωB97M-V": 253.8, "Hartree–Fock": 255.0, "MP2": 254.3, "CCSD(T)": 254.7, "ZBL": 332.7, "Kr–C": 246.4, "Molière": 330.1}, {"distance_Å": 1.1, "r²SCAN": 155.3, "LDA": 152.5, "PBE0": 155.4, "ωB97M-V": 156.4, "Hartree–Fock": 157.7, "MP2": 156.4, "CCSD(T)": 156.9, "ZBL": 217.2, "Kr–C": 153.6, "Molière": 201.3}, {"distance_Å": 1.2, "r²SCAN": 96.55, "LDA": 94.02, "PBE0": 96.81, "ωB97M-V": 97.69, "Hartree–Fock": 99.41, "MP2": 97.17, "CCSD(T)": 97.94, "ZBL": 144.8, "Kr–C": 96.77, "Molière": 123.8}, {"distance_Å": 1.3, "r²SCAN": 59.98, "LDA": 57.6, "PBE0": 60.46, "ωB97M-V": 61.34, "Hartree–Fock": 63.87, "MP2": 60.4, "CCSD(T)": 61.41, "ZBL": 98.35, "Kr–C": 61.53, "Molière": 76.69}, {"distance_Å": 1.4, "r²SCAN": 36.41, "LDA": 34.26, "PBE0": 37.07, "ωB97M-V": 38.03, "Hartree–Fock": 40.9, "MP2": 36.74, "CCSD(T)": 37.81, "ZBL": 67.99, "Kr–C": 39.4, "Molière": 47.78}, {"distance_Å": 1.5, "r²SCAN": 21.49, "LDA": 19.5, "PBE0": 22.24, "ωB97M-V": 23.19, "Hartree–Fock": 26.15, "MP2": 21.81, "CCSD(T)": 22.84, "ZBL": 47.74, "Kr–C": 25.38, "Molière": 29.92}, {"distance_Å": 1.6, "r²SCAN": 12.12, "LDA": 10.22, "PBE0": 12.92, "ωB97M-V": 13.86, "Hartree–Fock": 16.96, "MP2": 12.44, "CCSD(T)": 13.41, "ZBL": 33.99, "Kr–C": 16.42, "Molière": 18.82}, {"distance_Å": 1.8, "r²SCAN": 2.519, "LDA": 0.746, "PBE0": 3.207, "ωB97M-V": 4.026, "Hartree–Fock": 6.979, "MP2": 3.052, "CCSD(T)": 3.559, "ZBL": 17.86, "Kr–C": 6.963, "Molière": 7.531}, {"distance_Å": 2.0, "r²SCAN": -1.177, "LDA": -2.782, "PBE0": -0.6, "ωB97M-V": 0.102, "Hartree–Fock": 2.639, "MP2": -0.518, "CCSD(T)": -0.36, "ZBL": 9.755, "Kr–C": 2.99, "Molière": 3.051}, {"distance_Å": 2.2, "r²SCAN": -2.497, "LDA": -3.703, "PBE0": -1.753, "ωB97M-V": -1.158, "Hartree–Fock": 0.623, "MP2": -1.453, "CCSD(T)": -1.55, "ZBL": 5.484, "Kr–C": 1.297, "Molière": 1.249}], "closest_approach": {"about": "The turning point of a head-on collision with that energy in the centre-of-mass frame, by interpolating each method's energies.", "values": [{"energy_eV": 1, "distance_Å": {"r²SCAN": 1.861, "LDA": 1.791, "PBE0": 1.889, "ωB97M-V": 1.931, "Hartree–Fock": 2.142, "MP2": 1.885, "CCSD(T)": 1.903, "ZBL": 2.831, "Kr–C": 2.263, "Molière": 2.25}, "formulas'_errors_in_%_of_r²SCAN's_distance": {"ZBL": 52.2, "Kr–C": 21.6, "Molière": 20.9}, "of_the_methods_but_Hartree–Fock": {"spread_in_%_of_r²SCAN's_distance": 7.5, "against_ZBL": "all stop the atoms closer together"}}, {"energy_eV": 3, "distance_Å": {"r²SCAN": 1.784, "LDA": 1.731, "PBE0": 1.807, "ωB97M-V": 1.836, "Hartree–Fock": 1.977, "MP2": 1.802, "CCSD(T)": 1.819, "ZBL": 2.418, "Kr–C": 1.999, "Molière": 2.004}, "formulas'_errors_in_%_of_r²SCAN's_distance": {"ZBL": 35.6, "Kr–C": 12.1, "Molière": 12.4}, "of_the_methods_but_Hartree–Fock": {"spread_in_%_of_r²SCAN's_distance": 5.9, "against_ZBL": "all stop the atoms closer together"}}, {"energy_eV": 10, "distance_Å": {"r²SCAN": 1.631, "LDA": 1.603, "PBE0": 1.643, "ωB97M-V": 1.659, "Hartree–Fock": 1.72, "MP2": 1.636, "CCSD(T)": 1.651, "ZBL": 1.992, "Kr–C": 1.715, "Molière": 1.738}, "formulas'_errors_in_%_of_r²SCAN's_distance": {"ZBL": 22.1, "Kr–C": 5.2, "Molière": 6.6}, "of_the_methods_but_Hartree–Fock": {"spread_in_%_of_r²SCAN's_distance": 3.4, "against_ZBL": "all stop the atoms closer together"}}, {"energy_eV": 30, "distance_Å": {"r²SCAN": 1.437, "LDA": 1.424, "PBE0": 1.442, "ωB97M-V": 1.448, "Hartree–Fock": 1.469, "MP2": 1.44, "CCSD(T)": 1.446, "ZBL": 1.638, "Kr–C": 1.462, "Molière": 1.499}, "formulas'_errors_in_%_of_r²SCAN's_distance": {"ZBL": 13.9, "Kr–C": 1.7, "Molière": 4.3}, "of_the_methods_but_Hartree–Fock": {"spread_in_%_of_r²SCAN's_distance": 1.7, "against_ZBL": "all stop the atoms closer together"}}, {"energy_eV": 100, "distance_Å": {"r²SCAN": 1.193, "LDA": 1.187, "PBE0": 1.193, "ωB97M-V": 1.195, "Hartree–Fock": 1.199, "MP2": 1.194, "CCSD(T)": 1.196, "ZBL": 1.296, "Kr–C": 1.193, "Molière": 1.244}, "formulas'_errors_in_%_of_r²SCAN's_distance": {"ZBL": 8.6, "Kr–C": 0.0, "Molière": 4.3}, "of_the_methods_but_Hartree–Fock": {"spread_in_%_of_r²SCAN's_distance": 0.7, "against_ZBL": "all stop the atoms closer together"}}, {"energy_eV": 300, "distance_Å": {"r²SCAN": 0.966, "LDA": 0.963, "PBE0": 0.965, "ωB97M-V": 0.966, "Hartree–Fock": 0.967, "ZBL": 1.024, "Kr–C": 0.959, "Molière": 1.019}, "formulas'_errors_in_%_of_r²SCAN's_distance": {"ZBL": 6.0, "Kr–C": -0.7, "Molière": 5.6}, "of_the_methods_but_Hartree–Fock": {"spread_in_%_of_r²SCAN's_distance": 0.3, "against_ZBL": "all stop the atoms closer together"}}, {"energy_eV": 1000, "distance_Å": {"r²SCAN": 0.736, "LDA": 0.735, "PBE0": 0.736, "ωB97M-V": 0.736, "Hartree–Fock": 0.737, "ZBL": 0.765, "Kr–C": 0.724, "Molière": 0.783}, "formulas'_errors_in_%_of_r²SCAN's_distance": {"ZBL": 3.9, "Kr–C": -1.7, "Molière": 6.5}, "of_the_methods_but_Hartree–Fock": {"spread_in_%_of_r²SCAN's_distance": 0.2, "against_ZBL": "all stop the atoms closer together"}}, {"energy_eV": 3000, "distance_Å": {"r²SCAN": 0.542, "LDA": 0.541, "PBE0": 0.542, "ωB97M-V": 0.542, "Hartree–Fock": 0.542, "ZBL": 0.563, "Kr–C": 0.535, "Molière": 0.583}, "formulas'_errors_in_%_of_r²SCAN's_distance": {"ZBL": 3.9, "Kr–C": -1.2, "Molière": 7.6}, "of_the_methods_but_Hartree–Fock": {"spread_in_%_of_r²SCAN's_distance": 0.1, "against_ZBL": "all stop the atoms closer together"}}]}, "momentum_transfer_cross_section": {"about": "The classical scattering integral of 1 − cos θ over the impact area, at that energy in the centre-of-mass frame, by our own quadrature. A calculated curve counts only where it's positive, so the pair's attraction is left out. The nuclear stopping is the energy that the moving atom loses to one at rest, integrated over the impact area, and so is that area times half its loss in a head-on collision. It's for the elements' mean masses, and leaves out electronic stopping.", "values": [{"energy_eV": 100, "area_Å²": {"r²SCAN": 5.06, "LDA": 5.01, "PBE0": 5.07, "ωB97M-V": 5.09, "MP2": 5.07, "CCSD(T)": 5.09, "ZBL": 6.05, "Kr–C": 5.05, "Molière": 5.43}, "formulas'_errors_in_%_of_r²SCAN's_area": {"ZBL": 19.6, "Kr–C": -0.3, "Molière": 7.2}, "nuclear_stopping": {"Pd on Ir": {"energy_in_the_laboratory_eV": 155, "eV_Å²": {"r²SCAN": 361.0, "ZBL": 431.0}}, "Ir on Pd": {"energy_in_the_laboratory_eV": 281, "eV_Å²": {"r²SCAN": 652.0, "ZBL": 779.0}}}}, {"energy_eV": 300, "area_Å²": {"r²SCAN": 3.39, "LDA": 3.38, "PBE0": 3.39, "ωB97M-V": 3.39, "ZBL": 3.84, "Kr–C": 3.35, "Molière": 3.72}, "formulas'_errors_in_%_of_r²SCAN's_area": {"ZBL": 13.3, "Kr–C": -1.4, "Molière": 9.8}, "nuclear_stopping": {"Pd on Ir": {"energy_in_the_laboratory_eV": 466, "eV_Å²": {"r²SCAN": 725.0, "ZBL": 822.0}}, "Ir on Pd": {"energy_in_the_laboratory_eV": 842, "eV_Å²": {"r²SCAN": 1310.0, "ZBL": 1480.0}}}}, {"energy_eV": 1000, "area_Å²": {"r²SCAN": 2.03, "LDA": 2.02, "PBE0": 2.02, "ωB97M-V": 2.03, "ZBL": 2.21, "Kr–C": 1.97, "Molière": 2.28}, "formulas'_errors_in_%_of_r²SCAN's_area": {"ZBL": 9.0, "Kr–C": -2.8, "Molière": 12.6}, "nuclear_stopping": {"Pd on Ir": {"energy_in_the_laboratory_eV": 1554, "eV_Å²": {"r²SCAN": 1440.0, "ZBL": 1570.0}}, "Ir on Pd": {"energy_in_the_laboratory_eV": 2806, "eV_Å²": {"r²SCAN": 2610.0, "ZBL": 2840.0}}}}, {"energy_eV": 3000, "area_Å²": {"r²SCAN": 1.15, "LDA": 1.15, "PBE0": 1.15, "ωB97M-V": 1.15, "ZBL": 1.24, "Kr–C": 1.12, "Molière": 1.32}, "formulas'_errors_in_%_of_r²SCAN's_area": {"ZBL": 7.3, "Kr–C": -3.2, "Molière": 14.8}, "nuclear_stopping": {"Pd on Ir": {"energy_in_the_laboratory_eV": 4661, "eV_Å²": {"r²SCAN": 2470.0, "ZBL": 2650.0}}, "Ir on Pd": {"energy_in_the_laboratory_eV": 8419, "eV_Å²": {"r²SCAN": 4450.0, "ZBL": 4780.0}}}}]}, "electronic_states": {"about": "In r²SCAN. The screening is the energy as a share of the bare nuclei's repulsion. The spin is the excess of electrons with one spin over those with the other, or 2S. Where S² is well over S(S + 1), the determinant mixes several spin states, and its spin needn't be the true ground state's. Other methods' spins are given where their lowest configuration's differs. A dipole is positive if the second atom's end is. The next configuration's energy is over the lowest's, and is given only where one that was run lies within 1 eV. It has to differ in its numbers of σ, π, δ or φ electrons, or of doubly filled orbitals.", "values": [{"distance_Å": 0.4, "screening": 0.0622, "electrons": "43 σ, 50 π, 24 δ, 6 φ", "spin": 5, "S²": 8.76, "highest_filled_level_eV": -4.68, "dipole_D": -0.69, "starts_tried": 24}, {"distance_Å": 0.45, "screening": 0.0485, "electrons": "43 σ, 51 π, 24 δ, 5 φ", "spin": 3, "S²": 3.89, "highest_filled_level_eV": -3.93, "dipole_D": 0.45, "spin_in_other_methods": {"Hartree–Fock": 1}, "next_configuration_eV": 0.35, "starts_tried": 15}, {"distance_Å": 0.5, "screening": 0.0383, "electrons": "43 σ, 52 π, 24 δ, 4 φ", "spin": 1, "S²": 0.75, "highest_filled_level_eV": -4.8, "dipole_D": -1.72, "next_configuration_eV": 0.55, "starts_tried": 11}, {"distance_Å": 0.6, "screening": 0.025, "electrons": "44 σ, 51 π, 24 δ, 4 φ", "spin": 3, "S²": 3.76, "highest_filled_level_eV": -4.94, "dipole_D": 0.82, "next_configuration_eV": 0.42, "starts_tried": 18}, {"distance_Å": 0.7, "screening": 0.0167, "electrons": "45 σ, 50 π, 24 δ, 4 φ", "spin": 3, "S²": 3.76, "highest_filled_level_eV": -5.03, "dipole_D": -0.38, "spin_in_other_methods": {"LDA": 1}, "next_configuration_eV": 0.21, "starts_tried": 20}, {"distance_Å": 0.8, "screening": 0.0111, "electrons": "45 σ, 50 π, 24 δ, 4 φ", "spin": 3, "S²": 3.76, "highest_filled_level_eV": -4.99, "dipole_D": -0.08, "next_configuration_eV": 0.61, "starts_tried": 19}, {"distance_Å": 0.9, "screening": 0.00738, "electrons": "45 σ, 50 π, 24 δ, 4 φ", "spin": 3, "S²": 3.76, "highest_filled_level_eV": -5.13, "dipole_D": -0.11, "starts_tried": 16}, {"distance_Å": 1.0, "screening": 0.00495, "electrons": "45 σ, 50 π, 24 δ, 4 φ", "spin": 3, "S²": 3.76, "highest_filled_level_eV": -5.33, "dipole_D": -0.14, "starts_tried": 18}, {"distance_Å": 1.1, "screening": 0.00335, "electrons": "45 σ, 50 π, 24 δ, 4 φ", "spin": 3, "S²": 3.76, "highest_filled_level_eV": -5.24, "dipole_D": 0.15, "next_configuration_eV": 0.68, "starts_tried": 14}, {"distance_Å": 1.2, "screening": 0.00227, "electrons": "45 σ, 50 π, 24 δ, 4 φ", "spin": 3, "S²": 3.75, "highest_filled_level_eV": -4.85, "dipole_D": 1.17, "next_configuration_eV": 0.42, "starts_tried": 14}, {"distance_Å": 1.3, "screening": 0.00153, "electrons": "45 σ, 50 π, 24 δ, 4 φ", "spin": 3, "S²": 3.76, "highest_filled_level_eV": -4.2, "dipole_D": 1.62, "next_configuration_eV": 0.46, "starts_tried": 15}, {"distance_Å": 1.4, "screening": 0.000999, "electrons": "45 σ, 50 π, 24 δ, 4 φ", "spin": 3, "S²": 3.76, "highest_filled_level_eV": -4.3, "dipole_D": 0.54, "next_configuration_eV": 0.8, "starts_tried": 16}, {"distance_Å": 1.5, "screening": 0.000632, "electrons": "45 σ, 50 π, 24 δ, 4 φ", "spin": 3, "S²": 3.77, "highest_filled_level_eV": -4.59, "dipole_D": 0.17, "starts_tried": 15}, {"distance_Å": 1.6, "screening": 0.00038, "electrons": "45 σ, 50 π, 24 δ, 4 φ", "spin": 3, "S²": 3.77, "highest_filled_level_eV": -4.56, "dipole_D": -0.06, "next_configuration_eV": 0.88, "starts_tried": 16}, {"distance_Å": 1.8, "screening": 8.89e-05, "electrons": "45 σ, 50 π, 24 δ, 4 φ", "spin": 3, "S²": 3.77, "highest_filled_level_eV": -4.55, "dipole_D": -0.98, "next_configuration_eV": 0.48, "starts_tried": 20}, {"distance_Å": 2.0, "screening": -4.61e-05, "electrons": "45 σ, 50 π, 24 δ, 4 φ", "spin": 3, "S²": 3.78, "highest_filled_level_eV": -4.22, "dipole_D": -1.6, "next_configuration_eV": 0.11, "starts_tried": 20}, {"distance_Å": 2.2, "screening": -0.000108, "electrons": "46 σ, 50 π, 23 δ, 4 φ", "spin": 3, "S²": 3.81, "highest_filled_level_eV": -4.51, "dipole_D": -1.2, "next_configuration_eV": 0.01, "starts_tried": 23}]}, "convergence_with_the_basis": [{"distance_Å": 0.5, "r²SCAN_eV": {"double_zeta": 3940.0, "triple_zeta": 3903.7, "quadruple_zeta": 3894.7}, "triple_over_quadruple_in_%": 0.2}, {"distance_Å": 1.0, "r²SCAN_eV": {"double_zeta": 258.0, "triple_zeta": 252.7, "quadruple_zeta": 250.4}, "triple_over_quadruple_in_%": 0.9}, {"distance_Å": 1.4, "r²SCAN_eV": {"double_zeta": 37.6, "triple_zeta": 36.41, "quadruple_zeta": 36.17}, "triple_over_quadruple_in_%": 0.7}, {"distance_Å": 1.8, "r²SCAN_eV": {"double_zeta": 2.803, "triple_zeta": 2.519, "quadruple_zeta": 2.476}, "triple_over_quadruple_in_%": 1.7}], "against_VASP": {"about": "How close VASP's PAW files can come. These are other runs than those above: r²SCAN without spin and with Fermi smearing of 0.3 eV, for the pair and its atoms, so that both codes treat spin and occupations alike. The values are free energies. VASP had its PBE-made files, a cubic box of 11 Å and the stated cutoff. Its error is against PySCF with all electrons, and includes those of its frozen cores, its overlapping spheres, its cutoff and its box, and that of PySCF's basis. The box's reached 3.5% in tests with Cs, at 3 eV. VASP's error is given as a percentage only where the all-electron repulsion is over 3 eV. A null is a run that didn't converge or finish, as VASP's may not where its spheres overlap far.", "values": [{"distance_Å": 1.1, "all_electrons_eV": 155.1, "VASP_eV": {"Pd and Ir at 400 eV": 55.01, "Pd_pv and Ir at 400 eV": 99.8, "Pd_sv_GW and Ir_sv_GW at 900 eV": 180.9}, "error_in_%": {"Pd and Ir at 400 eV": -64.5, "Pd_pv and Ir at 400 eV": -35.7, "Pd_sv_GW and Ir_sv_GW at 900 eV": 16.7}}, {"distance_Å": 1.2, "all_electrons_eV": 96.16, "VASP_eV": {"Pd and Ir at 400 eV": 35.25, "Pd_pv and Ir at 400 eV": 63.41, "Pd_sv_GW and Ir_sv_GW at 900 eV": 110.3}, "error_in_%": {"Pd and Ir at 400 eV": -63.3, "Pd_pv and Ir at 400 eV": -34.1, "Pd_sv_GW and Ir_sv_GW at 900 eV": 14.8}}, {"distance_Å": 1.3, "all_electrons_eV": 59.48, "VASP_eV": {"Pd and Ir at 400 eV": 23.21, "Pd_pv and Ir at 400 eV": 40.75, "Pd_sv_GW and Ir_sv_GW at 900 eV": 66.27}, "error_in_%": {"Pd and Ir at 400 eV": -61.0, "Pd_pv and Ir at 400 eV": -31.5, "Pd_sv_GW and Ir_sv_GW at 900 eV": 11.4}}, {"distance_Å": 1.4, "all_electrons_eV": 36.14, "VASP_eV": {"Pd and Ir at 400 eV": 15.67, "Pd_pv and Ir at 400 eV": 26.4, "Pd_sv_GW and Ir_sv_GW at 900 eV": 39.01}, "error_in_%": {"Pd and Ir at 400 eV": -56.6, "Pd_pv and Ir at 400 eV": -27.0, "Pd_sv_GW and Ir_sv_GW at 900 eV": 7.9}}, {"distance_Å": 1.5, "all_electrons_eV": 21.29, "VASP_eV": {"Pd and Ir at 400 eV": 10.55, "Pd_pv and Ir at 400 eV": 16.93, "Pd_sv_GW and Ir_sv_GW at 900 eV": 22.35}, "error_in_%": {"Pd and Ir at 400 eV": -50.4, "Pd_pv and Ir at 400 eV": -20.5, "Pd_sv_GW and Ir_sv_GW at 900 eV": 5.0}}, {"distance_Å": 1.6, "all_electrons_eV": 11.83, "VASP_eV": {"Pd and Ir at 400 eV": 6.681, "Pd_pv and Ir at 400 eV": 10.34, "Pd_sv_GW and Ir_sv_GW at 900 eV": 12.19}, "error_in_%": {"Pd and Ir at 400 eV": -43.5, "Pd_pv and Ir at 400 eV": -12.5, "Pd_sv_GW and Ir_sv_GW at 900 eV": 3.1}}, {"distance_Å": 1.8, "all_electrons_eV": 2.032, "VASP_eV": {"Pd and Ir at 400 eV": 1.09, "Pd_pv and Ir at 400 eV": 2.14, "Pd_sv_GW and Ir_sv_GW at 900 eV": 2.078}}, {"distance_Å": 2.0, "all_electrons_eV": -1.729, "VASP_eV": {"Pd and Ir at 400 eV": -1.896, "Pd_pv and Ir at 400 eV": -1.631, "Pd_sv_GW and Ir_sv_GW at 900 eV": -1.724}}, {"distance_Å": 2.2, "all_electrons_eV": -2.897, "VASP_eV": {"Pd and Ir at 400 eV": -2.939, "Pd_pv and Ir at 400 eV": -2.862, "Pd_sv_GW and Ir_sv_GW at 900 eV": -2.895}}, {"distance_Å": 2.4, "all_electrons_eV": -2.967, "VASP_eV": {"Pd and Ir at 400 eV": -2.994, "Pd_pv and Ir at 400 eV": -2.954, "Pd_sv_GW and Ir_sv_GW at 900 eV": -2.963}}]}, "run_times": ["a free atom's levels in PySCF, in r²SCAN and then Hartree–Fock, to choose its frozen core, 2 runs (1 atoms): 4 to 10 s each on 16 vCPUs (AMD EPYC).", "all-electron runs of a free atom in PySCF: a search of its configurations in r²SCAN, and then LDA, PBE0, ωB97M-V, Hartree–Fock, MP2 and CCSD(T), 2 runs (1 atoms): 70 to 340 s each on 16 vCPUs (AMD EPYC).", "all-electron runs of the pair at each distance in PySCF: a search of its configurations in r²SCAN, and then LDA, PBE0, ωB97M-V, Hartree–Fock, MP2 and CCSD(T) (2 atoms): 8,606 s on 32 vCPUs (AMD EPYC).", "a search of the pair's configurations, in all-electron Hartree–Fock in PySCF (2 atoms): 5,550 s on 32 vCPUs (Intel Xeon).", "all-electron runs of a free atom in PySCF, from each high-spin filling of its s and d orbitals: r²SCAN, LDA, PBE0, ωB97M-V, Hartree–Fock, MP2 and CCSD(T), 2 runs (1 atoms): 49 to 779 s each on 16 vCPUs (AMD EPYC).", "all-electron r²SCAN single points without spin in PySCF, of the pair and its atoms (2 atoms): 472 s on 16 vCPUs (AMD EPYC)."]}